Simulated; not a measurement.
{"formula": "CoMn2SiO4", "space_group": "Cm", "property": "Bader charges", "method": {"name": "r²SCAN+U (U = 2.3 eV on Co and 1.7 eV on Mn), with Bader's analysis of the density", "program": "our DFT code", "known_error": "In our tests on over 100 crystals, our DFT code's and VASP's mean charges of an element differed by 0.01 e in the median, and by about 0.3 e at most, in perchlorates, where our DFT code's match a calculation with all the electrons."}, "notes": ["A Bader charge is not an oxidation state: in a salt it's usually smaller, and in an alloy it also counts how the atoms share the space.", "Our own script averages the atoms' charges, and gives any maximum of the density on a bond between two like atoms of a non-metal or metalloid to those atoms.", "The remaining notes are on the crystal's structure and ground state.", "In our tests on oxides, the gap in r²SCAN with a U missed measured ones by 0.5 eV on average, and was about as often too wide as too narrow.", "r²SCAN+U can choose the wrong magnetic order, or give one to a crystal that really has none."], "caution": "The crystal's structure or ground state is in some doubt; see the notes after the results.", "values": {"mean_charges_e": {"Co": 0.46, "Mn": 1.3, "Si": 3.3, "O": -1.59}, "mean_basin_volumes_Å3": {"Co": 15.5, "Mn": 12.2, "Si": 2.8, "O": 13.8}}, "structure": {"cell": {"a": 7.141, "b": 6.861, "c": 5.102, "beta": 128.57}, "sites": [["Co", "2a", 0, 0, 0], ["Mn", "4b", 0.0754, 0.2159, 0.6561], ["Si", "2a", 0.5806, 0, 0.1504], ["O", "2a", 0.5943, 0, 0.4814], ["O", "2a", 0.8579, 0, 0.2771], ["O", "4b", 0.4464, 0.1927, 0.9133]], "relaxed_in": "r²SCAN+U (U = 2.3 eV on Co and 1.7 eV on Mn)", "starting_structure": "a calculated one from the Alexandria database"}, "ground_state": {"method": "r²SCAN+U", "program": "our DFT code", "energy_above_hull_meV_per_atom": 372, "magnetic_order": "antiferromagnetic"}, "notes_on_the_results": {"notes": ["The remaining notes are on the crystal's structure and ground state.", "The crystal's relaxation began in space group Fmm2 with 8 atoms in the primitive cell, and didn't keep that symmetry.", "The lowest calculated mixture of competing phases rests on the fitted energy of Co, with which that metal's compounds are usually off by 0.1 eV for each of its atoms, and seldom by over 0.3. Alloys and other metal-rich compounds of Co are left out in r²SCAN+U, and one of them might lower the mixture.", "The pattern of the opposed spins is in doubt, since the order that was lowest in rougher runs seems to lack a change of structure by which the ground state gained.", "Against the structure on which the magnetic orders were first compared, the lowest one's relaxation strains the crystal by up to 5.1% and shifts atoms by up to 0.46 Å."]}, "run_times": {"this_property": ["Our DFT code, r²SCAN+U single point with Bader charges (16 atoms, 192 k-points, spin-polarised): 64 s on 16 vCPUs (AMD EPYC)."]}}